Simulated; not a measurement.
{"formula": "Ca4Bi6O13", "space_group": "Amm2", "property": "Pockels effect", "method": {"name": "r²SCAN perturbation theory for χ⁽²⁾, the Raman tensors, the Born charges and the vibrations at Γ, in a clamped cell at 0 K and at low optical frequency", "program": "The DFT code, with our own scripts for combining those by Veithen, Gonze and Ghosez's formula", "known_error": "In our tests on ten bulk crystals with gaps over 1.5 eV in r²SCAN, a main entry was typically 16% from the measured one and 0.6 to 1.3 times it, but three or four times off against films of AlN and GaN, and other entries were rougher."}, "notes": ["r is in Voigt's notation, with x, y and z along a, b and c. Symmetry gives the entries that aren't listed, and all change sign in the inverted crystal.", "Each largest value is over all polarisations of the light and directions of the field. The field's sense, which isn't given, is the one that makes r positive, and its parts' signs follow that.", "A field E changes the refractive index n by −n³rE/2.", "Where a cation has a lone pair, as Pb, Bi and Sn can, r²SCAN can greatly overstate the polar distortion, as it did in PbTiO₃ and Sn₂P₂S₆.", "The tests that give the known error had no compound of Bi.", "The values leave out spin–orbit coupling.", "The remaining notes are on the crystal's structure and ground state.", "With spin–orbit coupling a gap in r²SCAN is usually too narrow, so it needn't be nearer the real one than the gap without."], "structure": {"cell": {"a": 7.229, "b": 17.473, "c": 5.935}, "sites": [["Ca", "8f", 0.2469, 0.2147, 0], ["Bi", "4c", 0.2723, 0, 0.0707], ["Bi", "4d", 0, 0.1118, 0.5495], ["Bi", "4e", 0.5, 0.1136, 0.558], ["O", "2a", 0, 0, 0.168], ["O", "4d", 0, 0.217, 0.7156], ["O", "4e", 0.5, 0.2203, 0.706], ["O", "8f", 0.2433, 0.1536, 0.3559], ["O", "8f", 0.267, 0.0895, 0.8401]], "relaxed_in": "r²SCAN", "starting_structure": "a calculated one from the Materials Project"}, "values": {"largest_r_pm_per_V": 5.83, "largest_n3r_pm_per_V": 67.8, "largest_n3r_over_the_permittivity_along_the_field_pm_per_V": 1.65, "of_the_largest_r": {"light_polarised": "at θ = 45° from z and φ = 0° from x", "field": "at θ = 84° from z and φ = 0° from x", "electrons_part_pm_per_V": -0.12, "ions_part_pm_per_V": 5.95, "clamped_permittivity_along_the_field": 55.1, "vibrations_that_give_most": [{"frequency_cm-1": 59, "part_pm_per_V": 2.23, "kinetic_energy": "79% on Bi and 18% on O"}, {"frequency_cm-1": 195, "part_pm_per_V": 1.34, "kinetic_energy": "50% on O and 45% on Ca"}, {"frequency_cm-1": 120, "part_pm_per_V": 0.98, "kinetic_energy": "56% on Ca, 28% on Bi and 16% on O"}]}, "of_the_largest_n3r_over_the_permittivity": {"light_polarised": "at θ = 45° from z and φ = 0° from x", "field": "at θ = 27° from z and φ = 0° from x", "refractive_index": 2.261, "r_pm_per_V": 3.23, "electrons_part_pm_per_V": 0.03, "ions_part_pm_per_V": 3.21, "clamped_permittivity_along_the_field": 22.7, "vibrations_that_give_most": [{"frequency_cm-1": 59, "part_pm_per_V": 1.03, "kinetic_energy": "79% on Bi and 18% on O"}]}, "r_pm_per_V": {"r51": -5.8, "r23": -1.16, "r33": -1.09, "r42": 0.88, "r13": -0.21}, "electrons_parts_pm_per_V": {"r51": 0.13, "r23": -0.77, "r33": -0.31, "r42": -0.76, "r13": 0.11}, "ions_parts_pm_per_V": {"r51": -5.93, "r23": -0.4, "r33": -0.78, "r42": 1.65, "r13": -0.32}, "refractive_indices_for_light_polarised": {"along a": 2.37, "along b": 2.16, "along c": 2.163}}, "ground_state": {"method": "r²SCAN", "program": "dft", "energy_above_hull_meV_per_atom": 4, "magnetic_order": "none"}, "notes_on_the_results": {"notes": ["The electrons' response keeps r²SCAN's own gap, which is about 2.3 eV on its k-mesh, though a mesh can miss the band edges. The cell is clamped, as above its acoustic resonances, so the part that a piezoelectric strain adds is left out.", "The product n³r is largest for about the same light and field as r.", "The remaining notes are on the crystal's structure and ground state.", "The crystal's relaxation began in space group Pm with 23 atoms in the primitive cell, and ended within 0.03 Å of the higher symmetry of space group Amm2.", "Without spin–orbit coupling, a wide gap in r²SCAN of an oxide of Bi is typically within about 10% of the measured edge of absorption."]}, "run_times": {"this_property": ["r²SCAN DFPT Raman tensors and χ⁽²⁾ with their ground state (23 atoms, 48 k-points, 448-point k-mesh for the density and further k-points of its own for the field's response): 21 min on 16 vCPUs (AMD EPYC).", "r²SCAN DFPT Γ-point phonons, permittivity and Born charges with their ground state (23 atoms, 54 k-points, further k-points of its own for the field's response): 3.6 min on 16 vCPUs (AMD EPYC).", "Together these used 6.7 vCPU-hours."]}}